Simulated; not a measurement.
{"formula": "Ca2Au4Zn3Ge", "space_group": "P-4m2", "property": "plasma frequency and Fermi velocity", "method": {"name": "r²SCAN", "program": "The DFT code and BoltzTraP2 26.3.1", "known_error": "In our tests on 28 metals, its plasma frequencies missed the measured ones by 13% in the median and were mostly too high, most of all in the magnets Fe and FeSn, at 1.7 and 2.6 times the measured."}, "notes": ["BoltzTraP2 interpolated the bands from 252 irreducible k-points. The sums over the Fermi surface are at 300 K, without spin–orbit coupling. The plasma frequency is Drude's, unscreened. All electrons are taken to have one mean free path λ, which isn't calculated. Correlations that make electrons heavier are left out."], "values": {"plasma_frequency_eV": 4.68, "rms_fermi_velocity_1e5_m_per_s": 6.72, "resistivity_times_mean_free_path_1e-16_ohm_m2": 16.3, "lowest_plasma_frequency_eV": 3.44, "highest_plasma_frequency_eV": 5.19, "resistivity_times_mean_free_path_along_best_axis_1e-16_ohm_m2": 13.2, "resistivity_times_mean_free_path_along_worst_axis_1e-16_ohm_m2": 30.6}, "structure": {"cell": {"a": 4.394, "c": 10.45}, "sites": [["Ca", "2g", 0, 0.5, 0.2517], ["Au", "1a", 0, 0, 0], ["Au", "1b", 0.5, 0.5, 0], ["Au", "2g", 0, 0.5, 0.6328], ["Zn", "1c", 0.5, 0.5, 0.5], ["Zn", "2g", 0, 0.5, 0.8711], ["Ge", "1d", 0, 0, 0.5]], "relaxed_in": "r²SCAN", "starting_structure": "a calculated one from the Alexandria database"}, "ground_state": {"method": "r²SCAN", "program": "dft", "energy_above_hull_meV_per_atom": 62, "magnetic_order": "none"}, "notes_on_the_results": {"notes": ["The plasma frequency is 5.19 eV in the ab plane and 3.44 along c, with a root mean square of 4.68. On their own k-mesh, these sums have 0.37 states per eV and atom at the Fermi level.", "The resistivity times λ is 13.2 × 10⁻¹⁶ Ω m² in the ab plane and 30.6 along c, with a harmonic mean of 16.3."]}, "run_times": {"this_property": ["r²SCAN single point with band energies (10 atoms, 256 k-points, bands at 50 k-points): 58 s on 4 vCPUs (Intel Xeon).", "r²SCAN single point with band energies, 4 runs (10 atoms, 256 k-points): from 11 s (bands at 115 k-points) to 40 s (bands at 320 k-points) on 16 vCPUs, summing to 2.0 min.", "BoltzTraP2, band interpolation and Boltzmann transport, 3 runs (10 atoms, 8 bands): from 6 s (50 irreducible k-points) to 9 s (252 irreducible k-points) on 4 vCPUs (AMD EPYC), summing to 22 s.", "Together these used 37 vCPU-minutes."]}}